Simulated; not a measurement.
{"formula": "Ba3Gd2O7", "space_group": "I4/mmm", "property": "surface energy and work function", "of": {"face": "(0 0 1)", "termination": "O, with Ba at 0.34 Å beneath it as cut"}, "method": {"name": "r²SCAN on a slab", "program": "dft", "known_error": "In our r²SCAN tests on four faces of Fe and Ni, work functions were 0.25 to 1.0 eV too low, and Fe's mean surface energy matched measurement; other magnets' are untested."}, "notes": ["The slab was started in the crystal's magnetic order, and no other was tried at the face.", "The surface stress is rough: in our test on one face of a metal, it went from 0.8 to 1.9 N/m with the mesh and the thickness.", "The moments are sizes, for each element's outermost atoms, however deep those lie. Each is within a sphere whose radius is about 0.4 of its atom's shortest bond, so a change in that bond at the face changes the value by that alone.", "The cut breaks 10.3 Ba–O (2.54 Å) bonds per nm², for the two new faces together.", "The slab is bare and stoichiometric. A learned potential (PET-OMat, with Tb for Gd) chose its cut and starting positions, from which r²SCAN relaxed it. A reconstruction may have been missed, and no other thickness was tried.", "The remaining notes are on the crystal's structure and ground state.", "Without a U, r²SCAN can turn an insulating oxide or halide with moments into a metal.", "r²SCAN can give a metal moments that are too large, or that the real one lacks, and can choose the wrong order."], "caution": "The crystal's structure or ground state is in some doubt; see the notes after the results.", "structure": {"cell": {"a": 4.403, "c": 22.027}, "sites": [["Ba", "2a", 0, 0, 0], ["Ba", "4e", 0, 0, 0.1847], ["Gd", "4e", 0, 0, 0.4002], ["O", "2b", 0, 0, 0.5], ["O", "4e", 0, 0, 0.2999], ["O", "8g", 0, 0.5, 0.0982]], "relaxed_in": "r²SCAN", "starting_structure": "a calculated one from the Alexandria database", "slab": {"atoms": 12, "thickness_A": 11.0, "surface_cell": {"a": 4.4, "b": 4.4, "gamma": 90.0}}}, "values": {"surface_energy_J_per_m2": 0.65, "work_function_eV": 4.07, "tensile_surface_stress_averaged_over_directions_N_per_m": 1.0, "outer_atoms_move_out_from_slab_middle_A": {"O": -0.03}, "moment_within_spheres_of_topmost_atoms_μB": {"Gd": 6.61, "O": 0.34}, "their_moment_within_spheres_in_the_crystal_μB": {"Gd": 6.61, "O": 0.24}}, "ground_state": {"method": "r²SCAN", "program": "dft", "energy_above_hull_meV_per_atom": 100, "magnetic_order": "ferromagnetic", "kind_of_order_is_decided_in_this_method": false}, "notes_on_the_results": {"notes": ["The remaining notes are on the crystal's structure and ground state.", "The magnetic order is undecided, since the lowest states are too close to rank with confidence."]}, "run_times": {"this_property": ["The learned potential PET-OMat, first guess at the structure, which DFT may not use (12 atoms): 8 s on 4 vCPUs (AMD EPYC).", "The learned potential PET-OMat, screening and relaxations of candidate slabs, 5 runs: from 89 s (at most 96 atoms, 1 face) to 8.4 min (at most 96 atoms, 13 faces) on 16 vCPUs (AMD EPYC), summing to 19 min.", "r²SCAN relaxation in a fixed cell, 5 runs (spin-polarised, cell with vacuum): from 17 s (12 atoms, 81 k-points, 6 steps) to 26 min (96 atoms, 15 k-points, 13 steps) on 16 vCPUs (AMD EPYC), summing to 47 min.", "r²SCAN single point, 10 runs (spin-polarised): from 16 s (12 atoms, 169 k-points, cell with vacuum) to 15 min (96 atoms, 28 k-points, cell with vacuum) on 16 vCPUs (AMD EPYC), summing to 41 min.", "Together these used 29 vCPU-hours.", "These runs were for 5 cuts of its faces together."]}}